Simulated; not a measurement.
{"subject": "Segregation of Ti in place of Al to the Σ11 (113)[1-10] symmetric tilt boundary of Al3Sc (L12)", "series": ["Guests in place of Al at the Σ11 (113)[1-10] symmetric tilt boundary of Al3Sc (L12), in which the guest changes", "Ti in place of Al at the grain boundaries of Al3Sc (L12), in which the boundary changes"], "method": "Plane-wave PAW r²SCAN, at a cutoff of 360 eV, with no spin–orbit coupling, zero-point energy or entropy. The periodic cell has 176 sites and one guest for every 1.11 nm² of the boundary, 10.0 Å from its images. Its size is fixed, and its second boundary, whose atoms are held, is 13.8 Å away. The learned potential PET-MAD proposed forms at the boundary from 55 starts. r²SCAN relaxed 7 of those forms, mostly the likeliest to be lowest. The perfect crystal, in a cell of 108 sites, was searched likewise. Throughout, the perfect crystal included, the guest replaces one Al atom. It may prefer another sort of site, which isn't compared here. A guest beside a vacancy wasn't tried, and a large one may lie lower there. Relaxations ran to 0.015 eV/Å, looser than the program's default, on 4 k-points with a Gaussian smearing of 0.25 eV. Each energy is a single point on 18 k-points, at a smearing of 0.15 eV, with a search for lower electronic states, extrapolated to no smearing. In those the program solves a few k-points and interpolates to the rest, which isn't its default, and the search's trials take a coarser mesh. The other cells' meshes are about as dense. The other methods are such single points on r²SCAN's lowest structures, scaled to their own volume of Al3Sc: PBEsol (330 eV, lengths × 0.9961) and RPBE (330 eV, lengths × 1.0128). Neighbours are an element's atoms up to 1.25 times as far as its nearest. A segregation energy is a form's energy less that of the guest's lowest form in the perfect crystal, so a negative one means that the boundary binds it. Whether the guest would dissolve or precipitate isn't tested.", "known_errors": "In our tests on 6 cases in conducting compounds, twice the area moved the lowest segregation energy by 0.03 eV on average (3% of the mean size, and at most 0.05 eV), and the change in the work of separation by 0.02 eV on average (2% of the mean size, and at most 0.03 eV). Harder searches on other potentials found a form over 0.05 eV lower, in the bulk or at the boundary, in 1 of 20 random cases, and on the faces in 1 of 20. The wider cells were of NiAl, RuAl and TiN, the searches were in those, ZrN and TaN, and neither had a silicide or an antisite.", "lab_check": "Too few measurements could be compared to pass or fail our segregation energies in conducting compounds. Against the only one, a loosely measured free energy in NiAl, r²SCAN bound the guest too strongly, by 438% of the measured size.", "clean_boundary": {"method": "r²SCAN", "crystal": "L12", "sigma": 11, "disorientation_deg": 50.48, "energy_J_m2": 0.538, "excess_volume_A": 0.29, "work_of_separation_J_m2": 2.57, "roomiest_hole_radius_A": 2.23, "roomiest_hole_radius_in_the_bulk_A": 2.04, "repeat_in_coincidence_cells": 1, "found_by": "A search of 1,468 trials on interatomic potentials, ranked by the learned PET-MAD, varied the grains' slide, the boundary's number of atoms and its repeat, at the crystal's composition. r²SCAN relaxed the lowest candidates, and this is the lowest of those that ended soundly, or the simplest that ties with it."}, "in_the_perfect_crystal": [{"form": "in place of Al", "r²SCAN": {"site_without_the_guest": {"neighbours": "4 Sc at a mean 2.89 Å and 8 Al at a mean 2.89 Å", "Voronoi_volume_A3": 17.1}, "guest_to_neighbours_A": {"Al": [2.86, 2.86, 2.86, 2.86, 2.86, 2.86, 2.86, 2.86], "Sc": [2.93, 2.93, 2.93, 2.93]}, "guest_Voronoi_volume_A3": 16.9, "largest_move_of_the_host_A": 0.05, "guest_Bader_charge_e": 0.7, "guest_Hirshfeld_moment_muB": 1.28}, "PBEsol": {"guest_Hirshfeld_moment_muB": 0.66}, "RPBE": {"guest_Hirshfeld_moment_muB": 1.03}}], "at_the_boundary": [{"form": "in place of Al, on the plane (the roomiest site)", "such_places_per_nm2": 1.81, "r²SCAN": {"site_without_the_guest": {"neighbours": "4 Sc at a mean 2.98 Å and 8 Al at a mean 2.94 Å", "Voronoi_volume_A3": 18.5}, "guest_to_neighbours_A": {"Al": [2.9, 2.9, 2.9, 2.9, 2.92, 2.92, 2.92, 2.93], "Sc": [2.93, 2.93, 3.06, 3.06]}, "guest_Voronoi_volume_A3": 18.3, "largest_move_of_the_host_A": 0.06, "guest_Bader_charge_e": 0.6, "guest_Hirshfeld_moment_muB": 1.34, "segregation_energy_eV": -0.29}, "PBEsol": {"guest_Hirshfeld_moment_muB": 0.69}, "RPBE": {"guest_Hirshfeld_moment_muB": 1.05}}, {"form": "in place of Al, 1.4 Å from the plane", "such_places_per_nm2": 3.61, "r²SCAN": {"site_without_the_guest": {"neighbours": "7 Al at a mean 2.88 Å and 4 Sc at a mean 2.89 Å", "Voronoi_volume_A3": 17.8}, "guest_to_neighbours_A": {"Al": [2.72, 2.83, 2.83, 2.95, 2.95, 2.97, 2.97], "Sc": [2.93, 2.95, 2.96, 2.97]}, "guest_Voronoi_volume_A3": 18.3, "largest_move_of_the_host_A": 0.15, "guest_Bader_charge_e": 0.62, "guest_Hirshfeld_moment_muB": 1.19, "segregation_energy_eV": -0.18}}, {"form": "in place of Al, 2.6 Å from the plane", "such_places_per_nm2": 3.61, "r²SCAN": {"site_without_the_guest": {"neighbours": "8 Al at a mean 2.92 Å and 4 Sc at a mean 2.88 Å", "Voronoi_volume_A3": 17.4}, "guest_to_neighbours_A": {"Al": [2.82, 2.82, 2.9, 2.91, 2.91, 2.91, 2.95, 2.96], "Sc": [2.87, 2.94, 2.94, 2.99]}, "guest_Voronoi_volume_A3": 17.4, "largest_move_of_the_host_A": 0.09, "guest_Bader_charge_e": 0.69, "guest_Hirshfeld_moment_muB": 1.22, "segregation_energy_eV": -0.15}}, {"form": "in place of Al, 3.8 Å from the plane", "such_places_per_nm2": 3.61, "r²SCAN": {"site_without_the_guest": {"neighbours": "8 Al at a mean 2.90 Å and 4 Sc at a mean 2.89 Å", "Voronoi_volume_A3": 17.1}, "guest_to_neighbours_A": {"Al": [2.82, 2.82, 2.84, 2.84, 2.89, 2.89, 2.92, 2.92], "Sc": [2.92, 2.94, 2.94, 2.95]}, "guest_Voronoi_volume_A3": 17.1, "largest_move_of_the_host_A": 0.06, "guest_Bader_charge_e": 0.7, "guest_Hirshfeld_moment_muB": 1.16, "segregation_energy_eV": -0.11}}, {"form": "in place of Al, on the plane", "such_places_per_nm2": 3.61, "r²SCAN": {"site_without_the_guest": {"neighbours": "8 Al at a mean 2.93 Å and 4 Sc at a mean 3.00 Å", "Voronoi_volume_A3": 18.5}, "guest_to_neighbours_A": {"Al": [2.82, 2.88, 2.88, 2.92, 2.92, 2.92, 2.94, 2.94], "Sc": [3.02, 3.02, 3.05, 3.05]}, "guest_Voronoi_volume_A3": 18.3, "largest_move_of_the_host_A": 0.06, "guest_Bader_charge_e": 0.71, "guest_Hirshfeld_moment_muB": 0.97, "segregation_energy_eV": -0.06}}, {"form": "in place of Al, 1.4 Å from the plane", "such_places_per_nm2": 7.22, "r²SCAN": {"site_without_the_guest": {"neighbours": "8 Al at a mean 2.86 Å and 3 Sc at a mean 2.94 Å", "Voronoi_volume_A3": 17.7}, "guest_to_neighbours_A": {"Al": [2.68, 2.83, 2.86, 2.87, 2.88, 2.88, 2.91, 2.94], "Sc": [2.93, 3.03, 3.04]}, "guest_Voronoi_volume_A3": 17.9, "largest_move_of_the_host_A": 0.11, "guest_Bader_charge_e": 0.73, "guest_Hirshfeld_moment_muB": 1.08, "segregation_energy_eV": -0.02}}, {"form": "in place of Al, 3.9 Å from the plane (the tightest site)", "such_places_per_nm2": 7.22, "r²SCAN": {"site_without_the_guest": {"neighbours": "4 Sc at a mean 2.86 Å and 8 Al at a mean 2.90 Å", "Voronoi_volume_A3": 17.0}, "guest_to_neighbours_A": {"Sc": [2.84, 2.91, 2.91, 2.94], "Al": [2.85, 2.86, 2.86, 2.86, 2.87, 2.87, 2.89, 2.91]}, "guest_Voronoi_volume_A3": 16.9, "largest_move_of_the_host_A": 0.06, "guest_Bader_charge_e": 0.68, "guest_Hirshfeld_moment_muB": 1.29, "segregation_energy_eV": 0.11}}], "lowest_form": {"segregation_energy_eV": {"r²SCAN": -0.29, "PBEsol": -0.22, "RPBE": -0.19}, "agreement": "The methods agree on the sign. In r²SCAN, PBEsol and RPBE the boundary binds the guest. They span 0.10 eV, or 34% of the largest."}, "cohesion": {"method": "The cell is parted at the weakest cut that was found for the clean boundary (others may be as weak) by 13 Å of vacuum, with a dipole correction, and relaxed. The change in the work of separation is the guest's energy on the faces less that in its lowest form at the boundary (Rice and Wang's measure), so a positive one strengthens it and a negative one embrittles it. This is ideal brittle parting, with no plasticity, and it matters only as far as the guest gathers there. r²SCAN relaxed 5 of the potential's forms on the faces.", "lab_check": "Too few measurements could be compared to pass or fail our changes to cohesion in conducting compounds. r²SCAN had the right sign for 0 of 2 guests that mechanical tests find to strengthen NiAl's boundaries, or for 2 of 2 with the guest left where the cut finds it. No other compound was checked.", "with_the_guest_in_its_lowest_form_on_or_just_under_either_face": {"form": "in place of Al, 2.3 Å beneath the outermost plane of a face that ends in Al and Sc", "r²SCAN": {"site_without_the_guest": {"neighbours": "8 Al at a mean 2.86 Å and 4 Sc at a mean 2.92 Å", "Voronoi_volume_A3": 16.9}, "guest_to_neighbours_A": {"Al": [2.79, 2.79, 2.81, 2.82, 2.92, 2.92, 2.98, 2.98], "Sc": [2.95, 2.95, 2.99, 3.03]}, "guest_Voronoi_volume_A3": 17.4, "largest_move_of_the_host_A": 0.2, "guest_Bader_charge_e": 0.71, "guest_Hirshfeld_moment_muB": 1.04, "change_in_work_function_eV": 0.15, "segregation_energy_eV": -0.01}, "PBEsol": {"guest_Hirshfeld_moment_muB": 0.0}, "RPBE": {"guest_Hirshfeld_moment_muB": 0.48}, "change_in_work_of_separation_eV_per_guest": {"r²SCAN": 0.28, "PBEsol": 0.14, "RPBE": 0.2}, "at_this_coverage": {"r²SCAN": {"J_m2": 0.04, "percent_of_the_clean_work": 1.6}}, "agreement": "The methods agree on the sign. In r²SCAN, PBEsol and RPBE it raises the work of separation of the boundary. They span 0.14 eV, or 50% of the largest."}, "with_the_guest_left_where_that_cut_finds_it": {"form": "in place of Al, in the outermost plane of a face that ends in Al and Sc", "r²SCAN": {"site_without_the_guest": {"neighbours": "4 Al at a mean 2.78 Å and 3 Sc at a mean 2.92 Å"}, "guest_to_neighbours_A": {"Al": [2.83, 2.84, 2.86, 2.86], "Sc": [2.93, 2.96, 2.97]}, "largest_move_of_the_host_A": 0.12, "guest_Bader_charge_e": 0.28, "guest_Hirshfeld_moment_muB": 2.07, "change_in_work_function_eV": -0.15, "segregation_energy_eV": 1.1}, "PBEsol": {"guest_Hirshfeld_moment_muB": 1.66}, "RPBE": {"guest_Hirshfeld_moment_muB": 1.88}, "change_in_work_of_separation_eV_per_guest": {"r²SCAN": 1.39, "PBEsol": 1.42, "RPBE": 1.37}, "at_this_coverage": {"r²SCAN": {"J_m2": 0.2, "percent_of_the_clean_work": 7.8}}, "agreement": "The methods agree on the sign. In r²SCAN, PBEsol and RPBE it raises the work of this parting, which isn't the easiest. They span 0.05 eV, or 4% of the largest."}}, "structure": {"about": "The lowest form at the boundary, relaxed in r²SCAN, in Å, from the guest outwards. The boundary is normal to z.", "cell": [[11.559, 0.0, 0.0], [-2.89, 9.584, 0.0], [0.0, 0.0, 27.679]], "atoms": "Ti 0.00 0.00 0.00; Al -1.40 2.15 -1.35; Al -1.40 2.15 1.35; Al 1.40 2.15 1.34; Al 1.41 2.15 -1.34; Al 1.42 -0.42 2.52; Al 1.42 -0.41 -2.52; Al -1.42 -0.42 -2.52; Al -1.42 -0.42 2.52; Sc 2.93 -0.04 0.00; Sc -2.93 -0.04 0.00; Sc 0.00 -2.68 -1.48; Sc -0.01 -2.68 1.48; Al 2.88 -2.63 1.38; Al -2.89 -2.63 -1.39; Al 2.89 -2.63 -1.39; Al -2.90 -2.63 1.38; Al 0.00 1.72 -3.82; Al 0.00 1.72 3.82; Al -1.40 4.76 0.00; Al 1.41 4.78 0.00; Al 4.32 -0.42 2.57; Al -4.32 -0.42 -2.57; Al 4.32 -0.42 -2.56; Al -4.32 -0.42 2.57; Al 4.34 2.20 1.35; Al 4.34 2.20 -1.36; Al -4.34 2.20 -1.36; Al -4.35 2.20 1.36; Sc 0.00 4.36 2.63; Sc 0.00 4.36 -2.63; Sc 2.89 1.72 3.85; Sc 2.89 1.73 -3.85; Sc -2.89 1.72 -3.85; Sc -2.89 1.72 3.85; Al -1.45 -3.06 -3.86; Al 1.45 -3.06 3.86; Al -1.46 -3.06 3.86; Al 1.45 -3.06 -3.86; Sc 0.00 -0.88 5.07; Sc 0.00 -0.88 -5.07; Al 2.88 4.29 2.54; Al -2.88 4.28 -2.56; Al -2.89 4.28 2.56; Al 2.88 4.29 -2.54; Al -5.78 0.07 0.00; Al 2.88 -0.89 5.05; Al -2.89 -0.89 -5.05; Al 2.89 -0.89 -5.05; Al -2.89 -0.89 5.05; Al -4.38 4.76 0.00; Sc 5.77 -2.62 1.47; Sc 5.78 -2.62 -1.47; Al 1.45 3.90 5.07; Al -1.45 3.90 -5.08; Al -1.45 3.90 5.08; Al 1.45 3.90 -5.07; Al 4.33 -3.07 3.86; Al -4.33 -3.07 -3.86; Al 4.34 -3.07 -3.86; Al -4.34 -3.07 3.85; Al 1.44 1.28 6.31; Al 1.45 1.28 -6.31; Al -1.44 1.28 -6.31; Al -1.45 1.28 6.31; Al -5.78 1.73 -3.81; Al -5.78 1.73 3.81; Al 0.00 -3.50 -6.32; Al 0.00 -3.50 6.32; Sc -5.78 4.36 -2.62; Sc -5.78 4.36 2.62; Sc 5.78 -0.89 5.04; Sc 5.78 -0.89 -5.04; Al 4.33 3.90 5.07; Al 4.33 3.90 -5.07; Al -4.33 3.90 -5.07; Al -4.34 3.90 5.07; Al 4.33 1.28 6.31; Al 4.34 1.28 -6.31; Al -4.34 1.28 -6.31; Al -4.34 1.28 6.31; Sc 2.89 -3.50 6.31; Sc -2.89 -3.50 -6.31; Sc 2.89 -3.50 -6.31; Sc -2.89 -3.50 6.31; Al -1.44 -1.32 -7.54; Al 1.44 -1.32 7.55; Al 1.45 -1.32 -7.54; Al -1.45 -1.32 7.55; Al 0.00 3.46 7.53; Al 0.00 3.46 -7.53; Al -7.20 4.78 0.00; Sc 2.89 3.47 7.54; Sc 2.89 3.47 -7.54; Sc -2.89 3.47 -7.54; Sc -2.89 3.47 7.54; Al 4.33 -1.32 7.54; Al 4.34 -1.32 -7.54; Al -4.34 -1.32 -7.54; Al -4.34 -1.32 7.54; Sc 0.00 0.85 -8.80; Sc 0.00 0.85 8.81; Al 5.78 -3.50 6.31; Al 5.78 -3.50 -6.31; Al 2.89 0.85 8.79; Al 2.89 0.85 -8.79; Al -2.89 0.85 -8.79; Al -2.89 0.85 8.79; Al -1.45 -3.94 -8.77; Al 1.45 -3.94 -8.78; Al -1.45 -3.94 8.78; Al 1.45 -3.94 8.78; Al -5.78 3.46 -7.53; Al -5.78 3.46 7.53; Al 0.00 -1.77 -10.03; Al 0.00 -1.77 10.03; Al 1.45 3.03 -9.99; Al -1.45 3.03 -9.99; Al 1.44 3.03 9.99; Al -1.45 3.03 9.99; Al 4.33 -3.94 -8.77; Al 4.33 -3.94 8.77; Al -4.33 -3.94 -8.77; Al -4.33 -3.94 8.77; Sc -2.89 -1.77 -10.01; Sc 2.89 -1.77 -10.01; Sc -5.78 0.85 -8.81; Sc 2.89 -1.77 10.01; Sc -2.89 -1.77 10.01; Sc -5.78 0.85 8.81; Al 4.33 3.03 -9.99; Al 4.33 3.03 9.99; Al -4.33 3.03 -9.99; Al -4.33 3.03 9.99; Al 1.45 0.38 -11.29; Al -1.45 0.38 -11.29; Al 1.45 0.38 11.29; Al -1.46 0.38 11.29; Al 5.78 -1.76 -10.03; Al 5.78 -1.77 10.03; Sc 0.00 -4.40 -11.23; Sc 0.00 -4.40 11.23; Al -4.33 0.38 -11.29; Al 4.32 0.38 11.29; Al 4.33 0.38 -11.29; Al -4.33 0.38 11.29; Al 2.89 -4.35 -11.28; Al -2.89 -4.35 -11.28; Al 2.89 -4.35 11.28; Al -2.89 -4.35 11.29; Sc 0.00 2.58 -12.37; Sc 0.00 2.58 12.37; Al 1.43 -2.24 -12.48; Al -1.44 -2.24 -12.48; Al 1.43 -2.24 12.49; Al -1.44 -2.24 12.49; Al 2.89 2.59 -12.45; Al -2.89 2.59 -12.45; Al 2.89 2.59 12.45; Al -2.89 2.59 12.45; Sc 5.78 -4.40 -11.22; Sc 5.78 -4.40 11.23; Al 4.34 -2.24 -12.48; Al -4.35 -2.24 -12.48; Al 4.34 -2.24 12.49; Al -4.35 -2.24 12.49; Al 0.00 -0.11 -13.84; Sc -5.78 2.58 -12.37; Sc -5.78 2.58 12.37; Sc 2.89 0.02 -13.84; Sc -2.89 0.02 -13.84; Al 1.48 4.75 -13.84; Al -1.48 4.75 -13.84; Al 5.78 -0.11 -13.84; Al 4.30 4.75 -13.84; Al -4.30 4.75 -13.84"}, "run_times": ["relaxations with the learned potential PET-MAD, which propose the guest's sites, 3 runs (108 to 176 atoms): 81 to 217 s each on 16 vCPUs (AMD EPYC, Intel Xeon).", "r²SCAN relaxation, 26 runs (108 to 176 atoms): 44 to 984 s each on 8 vCPUs (AMD EPYC, AMD EPYC 9755, Intel Xeon).", "r²SCAN single point, with a search for lower electronic states, in the DFT code, 2 runs (108 atoms): 219 to 449 s each on 8 vCPUs (AMD EPYC).", "r²SCAN single point, with a search for lower electronic states, in the DFT code, 2 runs (108 to 176 atoms): 19 to 43 s each on one H200.", "PBEsol stresses of the perfect crystal, for its lattice, in the DFT code (4 atoms): 5 s on 16 vCPUs (AMD EPYC).", "PBEsol single point, with a search for lower electronic states, in the DFT code (108 atoms): 17 s on one H200.", "PBEsol single point, with a search for lower electronic states, in the DFT code (108 atoms): 105 s on 8 vCPUs (AMD EPYC).", "RPBE stresses of the perfect crystal, for its lattice, in the DFT code (4 atoms): 5 s on 16 vCPUs (AMD EPYC).", "RPBE single point, with a search for lower electronic states, in the DFT code (108 atoms): 19 s on one H200.", "RPBE single point, with a search for lower electronic states, in the DFT code (108 atoms): 114 s on 8 vCPUs (AMD EPYC).", "r²SCAN single point, with a search for lower electronic states, in the DFT code, 8 runs (176 atoms): 1,200 to 2,347 s each on 16 vCPUs (AMD EPYC, Intel Xeon).", "r²SCAN single point, with a search for lower electronic states, in the DFT code, 11 runs (176 atoms): 40 to 104 s each on one H100.", "PBEsol single point, with a search for lower electronic states, in the DFT code, 4 runs (176 atoms): 23 to 33 s each on one H100.", "PBEsol single point, with a search for lower electronic states, in the DFT code (176 atoms): 495 s on 16 vCPUs (Intel Xeon).", "RPBE single point, with a search for lower electronic states, in the DFT code, 4 runs (176 atoms): 23 to 44 s each on one H100.", "RPBE single point, with a search for lower electronic states, in the DFT code (176 atoms): 579 s on 16 vCPUs (Intel Xeon).", "r²SCAN relaxation, in which at least one calculation stopped for want of memory, 2 runs: 548 to 622 s each on 8 vCPUs (AMD EPYC 9755, Intel Xeon).", "r²SCAN relaxation, 2 runs (176 atoms): 19 to 23 s each on one H100."]}